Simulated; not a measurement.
{"formula": "Ca5Au3", "space_group": "P6_3/mcm", "property": "orbital make-up of the electronic states", "method": {"name": "r²SCAN, with Löwdin's projections of the states", "program": "our DFT code", "known_error": "In our tests on 61 crystals, our DFT code and VASP agreed within 0.05 eV on a centre and 1 point on a share nine times in ten, but another choice of orbitals often changes a share by 10 to 60% of itself, and typically moves a centre by 0.1 eV, or by 0.3 for an early metal's d and 0.7 for a metal's p."}, "notes": ["Our DFT code projects the states on free atoms' orbitals, made orthogonal by Löwdin's method, and our own script averages over energy, so counts and shares are approximate.", "A shell's centre is the mean energy of the middle 80% of its filled states, over all its element's atoms, and its marks are the means around their 10% and 90% points. Its count includes its share of the bonds, so a formally empty shell has one too.", "Energies are from the Fermi level, and states are counted down to −12 eV. A shell may have gaps between its marks, so its centre is a mean and needn't be a level. Weight in a distant band can pull a mark far out, and the centre too.", "Densities of states are of both spins, and are converged to about 5%, except beside narrow peaks and in dips. Those at the Fermi level are averaged over about 0.1 eV, so beside a steep edge they take in its tail.", "The empty d shell of Ca is projected on for the shares, and not for the counts.", "The d shell of Ca is wide enough to take in part of the neighbours' states, so its weight at the Fermi level can be too high.", "These states are calculated without spin–orbit coupling, which would split Au 5d."], "caution": "Some of these results are doubtful; see the notes after them.", "structure": {"cell": {"a": 8.817, "c": 6.622}, "sites": [["Ca", "4d", "1/3", "2/3", 0], ["Ca", "6g", 0.2593, 0, 0.25], ["Au", "6g", 0.6098, 0, 0.25]], "relaxed_in": "r²SCAN", "starting_structure": "a calculated one from the Alexandria database"}, "values": {"filled_shells": {"Au 5d": {"electrons_per_atom": 9.9, "centre_eV": -4.88, "lower_mark_eV": -5.1, "upper_mark_eV": -4.5}}, "states_at_the_fermi_level_per_eV_per_atom": 0.6, "mean_states_per_eV_per_atom_in_ranges_from_the_fermi_level": {"−1.5 to 0 eV": 0.43, "−0.3 to 0 eV": 0.47, "0 to 0.3 eV": 0.79, "0 to 1.5 eV": 0.98}, "shares_at_the_fermi_level_percent": {"Ca 3d": 50, "Au 5d": 2, "the rest": 48}, "states_at_the_fermi_level_per_eV_per_atom_of_its_element": {"Ca 3d": 0.48, "Au 5d": 0.033}}, "ground_state": {"method": "r²SCAN", "program": "our DFT code", "energy_above_hull_meV_per_atom": 28, "magnetic_order": "none"}, "notes_on_the_results": {"notes": ["Within 1.5 eV of the Fermi level the density of states, per eV and atom and averaged over about 0.1 eV, is highest (1.40) at +1.25 eV. Within 1.5 eV of the Fermi level it is lowest (0.32) at −0.85 eV.", "The rest of the states lies in shells that aren't named, such as most elements' outer s, or in no orbital, as between the atoms. At the Fermi level it is so large that the named shells are a poor description. Most metals' empty p shells aren't projected on, so their neighbours' counts and shares take in part of that weight.", "The remaining notes are on the crystal's structure and ground state.", "The crystal lies 28 meV per atom above another structure of this formula, a measured one (COD 1510483) in space group I4/mcm."]}, "run_times": {"this_property": ["Our DFT code, r²SCAN single point with density of states, 2 runs (16 atoms, 150 k-points, 810-point k-mesh for the density of states): 46 to 66 s each on 16 vCPUs (Intel Xeon).", "Of these, the runs added for the analysis of the shells (methods run: r²SCAN) used 18 vCPU-minutes.", "Of these, the runs added for the analysis of the Fermi level (methods run: r²SCAN) used 12 vCPU-minutes.", "A calculation may also rest on runs that weren't added for it."]}}